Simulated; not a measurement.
{"formula": "InN", "space_group": "P6_3mc", "property": "a dopant's or impurity's charge states, levels and formation energy", "of": {"defect": "interstitial Na"}, "series": ["Guests between the atoms in InN (P6_3mc)", "Na between the atoms in different crystals"], "results": {"r²SCAN": {"method": {"name": "r²SCAN supercell at one k-point, searched from several starting structures in PBEsol, corrected for its size, and set against HSE06's band edges, with the energies of the states that are stable or nearly so from a larger supercell of 140 atoms at four k-points", "program": "VASP 6.6.1 for the supercells and the alignment of the band edges, and our DFT code for the host's permittivities, gap in HSE06 and competing phases, with our own scripts for the search, the relaxations and the size correction", "known_error": "As it's run here, against 10 measured levels of interstitials (all in Si or Ge), this method was 0.08 eV off on average, or 7% of the gap (18% at worst), where guessing mid-gap is 27% off. Any that it didn't find in the gap (2) count as at its edge. That passed our mark. For impurities of all sorts it missed our pass mark in Ge, since it lacked over a fifth of the levels and it often mistook the change from one guest to another: 29 levels were 24% of the gap off on average, and mostly too high. The tests of the method as it's run here weren't blind: the calculation, and our rules for which values count, were refined after results on those cases had been seen, though nothing was fitted to them. Formation energies were checked only for 8 interstitial 3d metals in Si, and were 0.43 eV (16%) from measured ones on average, and mostly too low.", "formation_energies": "They are VASP's, all raised by 0.02 eV, which is our DFT code's difference from it on single points at a charge of +1, each with its own elements. That is because VASP's PAW files here are lighter."}, "values": {"host_band_gap_in_HSE06_eV": 0.68, "stable_charges": [1, 0], "transition_levels": [{"charges": "+1/0", "rests_on": "a hydrogen-like model with r²SCAN's band mass", "above_valence_band_eV": 0.67, "below_conduction_band_eV": 0.01, "kind": "shallow donor"}], "formation_energy_with_fermi_level_at_valence_band_top_eV": {"+1": 0.63, "0": 1.3}, "formation_energy_with_fermi_level_in_mid_gap_eV": 0.97, "growth_for_these_energies": {"chemical_potentials_from_elements_at_0_K_eV": {"Na": -0.84}, "in_equilibrium_with": ["elemental In", "solid NaIn₄ (structure by analogy)"]}}, "bader_charges": {"method": "Bader's partition of r²SCAN's density in our DFT code, on VASP's structures and spins, in units of e. They are usually much smaller than formal charges.", "by_the_cell's_charge": {"+1": {"guest": 0.8, "nearest_neighbours": [{"element": "In", "count": 3, "mean_charge": 1.52, "in_the_perfect_crystal": 1.56}, {"element": "N", "count": 6, "mean_charge": -1.57, "in_the_perfect_crystal": -1.55}]}}}, "second_code": {"method": "Our DFT code repeated the stable states in r²SCAN as single points on VASP's structures and spins, with its own PAW files and its own energies of the elements. It then searched each for a lower electronic state, with the spin free and the atoms held. The structures, the band edges, any change in a larger supercell and any hydrogen-like estimate are taken from the first calculation, so those aren't checked.", "formation_energy_from_the_elements_in_mid_gap": {"VASP_eV": 0.11, "dft_eV": 0.13, "difference_as_percent": 17.0}, "search_by_charge": {"+1": "It found no state more than 0.05 eV lower."}}}, "HSE06": {"method": {"name": "HSE06 supercell at one k-point, with the atoms relaxed from where r²SCAN left them after a search in PBEsol, and corrected for its size, with r²SCAN's changes of energy in a larger supercell of 140 atoms at four k-points", "program": "Our DFT code, after the semilocal runs in VASP 6.6.1, with our own scripts for the search, the relaxations and the size correction", "known_error": "As it's run here, against 9 measured levels of interstitials (all in Si or Ge), this method was 0.13 eV off on average, or 12% of the gap (28% at worst), where guessing mid-gap is 26% off. Any that it didn't find in the gap (2) count as at its edge. That missed our pass mark, since it lacked over a fifth of the levels. It gave no value for 1 more. For impurities of all sorts it missed our pass mark in Ge, since it lacked over a fifth of the levels and it often mistook the change from one guest to another: 30 levels were 24% of the gap off on average, and mostly too high. The tests of the method as it's run here weren't blind: the calculation, and our rules for which values count, were refined after results on those cases had been seen, though nothing was fitted to them."}, "values": {"host_band_gap_eV": 0.68, "stable_charges": [1, 0], "transition_levels": [{"charges": "+1/0", "rests_on": "a hydrogen-like model with r²SCAN's band mass", "above_valence_band_eV": 0.68, "below_conduction_band_eV": 0.0, "kind": "shallow donor"}]}}, "DD-RSH-CAM": {"method": {"name": "DD-RSH-CAM supercell at one k-point, with the atoms relaxed from where r²SCAN left them after a search in PBEsol, and corrected for its size, with r²SCAN's changes of energy in a larger supercell of 140 atoms at four k-points", "program": "Our DFT code, after the semilocal runs in VASP 6.6.1, with our own scripts for the search, the relaxations and the size correction", "known_error": "As it's run here, against 9 measured levels of interstitials (all in Si or Ge), this method was 0.23 eV off on average, or 20% of the gap (54% at worst), and mostly too high, where guessing mid-gap is 26% off. Any that it didn't find in the gap (2) count as at its edge. That missed our pass mark, since it lacked over a fifth of the levels. It gave no value for 1 more. For impurities of all sorts it missed our pass mark in Ge, since it lacked over a fifth of the levels and it often mistook the change from one guest to another: 30 levels were 23% of the gap off on average, and mostly too high. The tests of the method as it's run here weren't blind: the calculation, and our rules for which values count, were refined after results on those cases had been seen, though nothing was fitted to them."}, "values": {"host_band_gap_eV": 0.68, "stable_charges": [1, 0], "transition_levels": [{"charges": "+1/0", "rests_on": "a hydrogen-like model with r²SCAN's band mass", "above_valence_band_eV": 0.68, "below_conduction_band_eV": 0.0, "kind": "shallow donor"}]}}}, "agreement": "The functionals r²SCAN, HSE06 and DD-RSH-CAM agree that this defect can turn positive (a donor level), and that it is stable at a charge of +1 and 0. A level counts here however deep it is, and needn't dope the crystal. The one level that can be compared is (+1/0): r²SCAN, HSE06 and DD-RSH-CAM make it shallow by the same hydrogen-like model, and differ by 1% of the gap. These results aren't independent: the hybrids start from r²SCAN's structures and spins, or from each other's, and try no other charge, and r²SCAN takes HSE06's band edges.", "formation_energy_from_the_elements_in_mid_gap": {"about": "The guest comes from its element at 0 K, and any atom that it replaces returns to its own, so no compound limits their chemical potentials. The Fermi level is in the middle of HSE06's gap, and each method has its own lowest charge there. The elements have r²SCAN's structures and magnetic orders in each method, but for weak moments and moves worth under 0.05 eV, and any change that r²SCAN found in a larger supercell is added in each. Unless it's noted otherwise, the r²SCAN and rev-vdW-DF2 values are VASP's, shifted by our DFT code's difference from it on single points in r²SCAN. The HSE06 value comes from the same code and supercells as its levels, with no dispersion forces. The rev-vdW-DF2 value comes from single points in VASP on r²SCAN's structures and spins, at each charge within 0.5 eV of the lowest in r²SCAN. HSE06's and rev-vdW-DF2's formation energies haven't been checked against measurements.", "r²SCAN": {"program": "VASP, shifted towards our DFT code", "charge": 1, "energy_eV": 0.13}, "HSE06": {"program": "our DFT code", "charge": 1, "energy_eV": 0.37, "by_charge_with_fermi_level_at_valence_band_top_eV": {"+1": 0.04}}, "rev-vdW-DF2": {"program": "VASP, shifted towards our DFT code", "charge": 1, "energy_eV": 0.28}, "agreement": {"on_the_sign": "they agree", "spread_eV": 0.24, "spread_as_percent_of_the_mean_size": 92}}, "explaining_quantities": {"about": "These are for the first supercell, and the charges that came out stable, except those whose energy is only an estimate. Each functional relaxes from the last one's structure, and stops once it's predicted to gain under 8 meV more (16 in r²SCAN, after its first step), so distances may be a few hundredths of an Å off its own minimum, or still the last one's. One k-point can split bonds that should be equal, by as much as 6% for a soft centre in a narrow gap, and so a splitting of that size doesn't show a real distortion. A guest's move off its site may be false too. Orbitals are Kohn–Sham ones at the supercell's one k-point, which misses the band edges, and count from that functional's own valence-band top with no correction for the cell's charge, so they aren't transition levels. The nearest atoms needn't all be bonded.", "host_band_edges_on_r²SCAN's_structure_with_the_mean_potentials_aligned": {"r²SCAN": {"valence_band_top_eV": 0.0, "conduction_band_bottom_eV": 0.08}, "HSE06": {"valence_band_top_eV": -0.49, "conduction_band_bottom_eV": 0.19}}, "host_static_permittivity_in_HSE06_principal_values": [12.0, 12.0, 13.5], "r²SCAN": {"moments_and_shares": "within VASP's atomic spheres", "by_charge": {"+1": {"nearest_atoms_Å": {"N": [2.28, 2.28, 2.28, 2.65, 2.66, 2.67], "In": [2.53, 2.54, 2.54, 2.79, 2.79, 2.79]}, "largest_move_of_a_host_atom_Å": 0.22, "the_cell's_moment_μB": 0, "highest_filled_orbital": {"eV": -0.16, "percent_on_the_guest": 0}, "lowest_empty_orbital": {"eV": 1.32, "percent_on_the_guest": 0}}}}, "HSE06": {"moments_and_shares": "Hirshfeld's and Voronoi's, in our DFT code", "by_charge": {"+1": {"nearest_atoms_Å": {"N": [2.28, 2.28, 2.28, 2.67, 2.68, 2.68], "In": [2.52, 2.53, 2.53, 2.78, 2.78, 2.79]}, "largest_move_of_a_host_atom_Å": 0.2, "the_cell's_moment_μB": 0, "highest_filled_orbital": {"eV": -0.22, "percent_on_the_guest": 0}, "lowest_empty_orbital": {"eV": 1.93, "percent_on_the_guest": 0}}}}, "DD-RSH-CAM": {"moments_and_shares": "Hirshfeld's and Voronoi's, in our DFT code", "by_charge": {"+1": {"nearest_atoms_Å": {"N": [2.27, 2.28, 2.28, 2.67, 2.67, 2.68], "In": [2.52, 2.53, 2.53, 2.78, 2.78, 2.79]}, "largest_move_of_a_host_atom_Å": 0.2, "the_cell's_moment_μB": 0, "highest_filled_orbital": {"eV": -0.24, "percent_on_the_guest": 0}, "lowest_empty_orbital": {"eV": 2.1, "percent_on_the_guest": 0}}}}}, "structure": {"host": {"relaxed_in": "r²SCAN", "relaxed_by": "our DFT code", "cell": {"a": 3.547, "c": 5.722}, "sites": [["In", "2b", "1/3", "2/3", 0], ["N", "2b", "1/3", "2/3", 0.3794]], "starting_structure": "a measured one from the Crystallography Open Database"}, "defect_in_r²SCAN": {"supercell_vectors_Å": [[10.642, 0.0, 0.0], [5.321, 9.217, 0.0], [0.0, 0.0, 11.444]], "the_16_nearest_atoms_from_the_guest_by_charge_Å": {"+1": [["N", 0.0, 2.03, 1.03], ["N", -1.76, -1.02, 1.03], ["N", 1.76, -1.02, 1.03], ["In", -1.92, -1.11, -1.21], ["In", 0.01, 2.23, -1.21], ["In", 1.94, -1.11, -1.21], ["N", -1.73, 1.0, -1.75], ["N", 0.01, -2.0, -1.75], ["N", 1.75, 1.01, -1.75], ["In", -1.83, 1.06, 1.82], ["In", 1.83, 1.06, 1.82], ["In", 0.0, -2.12, 1.82], ["In", -3.53, 2.05, -1.1], ["In", 0.01, -4.09, -1.1], ["N", -3.56, 2.05, 1.06], ["In", 3.55, 2.05, -1.1]]}}}, "notes": {"on all the methods": ["Charges from +1 to −1 were calculated, in a supercell of 72 atoms whose images lie 10.6 Å apart. There, at one mean-value k-point, away from Γ, VASP relaxed 20 defect structures with PBEsol, and then, with r²SCAN, the best at each charge that the defect held. A relaxation stops, often at its first step in the second functional, once it is predicted to gain under 4 meV more in the first or 8 meV in the second (16 after its first step), and that gain is counted. One that runs out of steps may have up to 50 meV left. The size correction (after Kumagai and Oba) uses a static permittivity of 12.0 to 13.5 by axis, from our DFT code's perturbation theory with HSE06. That permittivity may not be converged. Of the structures in PBEsol, 12 began from random places, at a charge of +1. Where PBEsol left other forms near the best there, the lowest few were relaxed in r²SCAN too. That stage found no clearly lower state that is counted.", "Only its likeliest places and some random ones were calculated, so a lower one may have been missed.", "A guest that takes a host atom's site, and leaves that atom between the others, can count as this defect too, but the search often misses such forms. The values aren't compared with those of the two as separate defects, which may cost less.", "With so narrow a gap in r²SCAN the bands are far from parabolic, so the band mass is rough, and so is a shallow level's depth.", "Only the nearest neighbours are listed, so longer bonds may be left out.", "Every value leaves out spin–orbit coupling.", "The host was relaxed with its symmetry kept. On a coarser k-mesh that both codes took, VASP's gap with the supercell's PAW files differs from our DFT code's in HSE06 by −0.010 eV (−1.4%), and in DD-RSH-CAM by +0.002 eV (+0.3%).", "DD-RSH-CAM's share of exact exchange comes from the electronic permittivity in HSE06, since r²SCAN nearly closes the gap, and wasn't made self-consistent. Fitted to the screening in the random-phase approximation on r²SCAN's bands, its inverse range is 1.35 Å⁻¹.", "The search can still miss a lower structure. In 91 settled defects of a random sample, twelve further random starting structures at each charge that they held lowered the least energy at some Fermi level by over 0.1 eV in 11, in r²SCAN's first supercell. The median of those falls was 0.4 eV (17% of the gap), and the largest 1.9 eV. Counting unstable charges too, 27 of 424 states fell by over 0.1 eV. This record's values include no such further random structures.", "To scale any error here, 0.1 eV is 15% of this crystal's gap in HSE06. The tests and other runs of ours that the methods' notes cite mostly used earlier builds of the programs."], "on r²SCAN": ["Aligned by the mean electrostatic potential, HSE06's valence-band top lies 0.49 eV below r²SCAN's, and its conduction-band bottom 0.11 eV above r²SCAN's, whose gap is 0.08 eV with the supercell's settings. Unless it is said below, a deep level stays put while those edges move, so its depth changes by that edge's shift.", "With r²SCAN, VASP also relaxed the states that are stable or nearly so in a larger supercell, of 140 atoms whose images lie 13.6 Å apart, and corrected them likewise. That changed their energies by −0.07 eV at +1. In that cell they and the perfect crystal were last relaxed with four k-points in place of one, which by itself changed their energies by up to 0.01 eV. The results include those changes, while the structures are the first cell's. Any other charge takes the change of the nearest one that was repeated. Counting from the valence-band top, the first cell alone gave (+1/0) shallow, under 0.01 eV from the conduction-band bottom by a hydrogen-like model.", "The level (+1/0) is shallow: no deeper state of its electron was found by a search that began in PBEsol, and a hydrogen-like model with a calculated band mass of 0.062 free-electron masses binds it by under 0.01 eV.", "At a charge of +1, it has 6 N at 2.28 to 2.67 Å and 3 In at 2.53 Å.", "By these energies the crystal can't form from N₂ at 1000 K and 1 bar (−1.03 eV for N), so the growth that needs the least of that gas is taken, whether or not it is the best. From its element at 0 K, whatever else that would form, it costs 0.84 eV less.", "The chemical potentials rest on energies at 0 K in r²SCAN, by our DFT code, of the elements, the host and any competing phases, each relaxed within its symmetry and searched for lower magnetic states in small cells. Those phases were picked from lists of known and predicted crystals by earlier calculations and learned potentials' estimates, so one may have been missed. Unmeasured cells that seem to be only the host with a little of the guest weren't counted.", "The potentials depend on a compound of which our lists have no measured structure. If it isn't really so stable, the defect would usually cost less."], "on HSE06": ["Our DFT code then relaxed the perfect cell and two of the defect's structures in HSE06, on the same lattice. The perfect cell's atoms moved by up to 0.01 Å, which gained 0.00 eV, and the defect's structures were given the same moves beforehand. The valence-band top and the gap of 0.68 eV are HSE06's by our DFT code for the crystal's own cell, whose atoms were relaxed likewise, but on a k-mesh and with its symmetry kept. That hardly changed the gap.", "At each structure's end our DFT code searched for a lower electronic state, with the net spin free. The atoms were held in that search, so it can miss a state that is lower only once they have moved. For the states that count it found none more than 0.03 eV lower.", "With r²SCAN, VASP also relaxed the states that are stable or nearly so in a larger supercell, of 140 atoms whose images lie 13.6 Å apart, and corrected them likewise. That changed their energies by −0.07 eV at +1. In that cell they and the perfect crystal were last relaxed with four k-points in place of one, which by itself changed their energies by up to 0.01 eV. HSE06 wasn't run in that cell, and its energies at those charges are given the same changes. Any other charge takes the change of the nearest one that was repeated.", "As the Fermi level rises through the gap, the defect's charge goes from +1 to 0. (+1/0) is shallow: no deeper state of its electron was found, and a hydrogen-like model with a calculated band mass of 0.062 free-electron masses binds it by under 0.01 eV. No negative state was found to be stable in the gap.", "Counting from the valence-band top, the study from r²SCAN's energies, in the same gap, has (+1/0) shallow, under 0.01 eV from the conduction-band bottom by a hydrogen-like model.", "At a charge of +1, it has 6 N at 2.28 to 2.68 Å and 3 In at 2.53 Å.", "In HSE06 some of the charge is in a band at a charge of 0, so that state is left out.", "The defect's own relaxation in HSE06 gained 0.01 eV at +1.", "These further numbers aren't settled. A state at a charge of 0 isn't counted, since some of the charge is in a band. If it is counted, then by HSE06's own states, at +1 and 0, (+1/0) lies 1.02 eV inside the conduction band. The energy of so spread an electron depends on the cell. At its one k-point, the perfect crystal's lowest empty level lies 1.30 eV above the conduction-band bottom, and the electron gains up to 0.12 eV by exchange with itself.", "A shallow level's depth isn't the hybrid's own, since the model takes the mass and permittivity that the study in r²SCAN used."], "on DD-RSH-CAM": ["Our DFT code then relaxed the perfect cell and two of the defect's structures in DD-RSH-CAM, on the same lattice. The perfect cell's atoms moved by up to 0.01 Å, which gained 0.00 eV, and the defect's structures were given the same moves beforehand. The valence-band top and the gap of 0.68 eV are DD-RSH-CAM's by our DFT code for the crystal's own cell, whose atoms were relaxed likewise, but on a k-mesh and with its symmetry kept. That hardly changed the gap. DD-RSH-CAM's share of exact exchange falls from 100% at short range to 14% at long range, which is the inverse of the crystal's electronic permittivity, and is half way between at 0.4 Å.", "At each structure's end our DFT code searched for a lower electronic state, with the net spin free. The atoms were held in that search, so it can miss a state that is lower only once they have moved. For the states that count it found none more than 0.03 eV lower.", "With r²SCAN, VASP also relaxed the states that are stable or nearly so in a larger supercell, of 140 atoms whose images lie 13.6 Å apart, and corrected them likewise. That changed their energies by −0.07 eV at +1. In that cell they and the perfect crystal were last relaxed with four k-points in place of one, which by itself changed their energies by up to 0.01 eV. DD-RSH-CAM wasn't run in that cell, and its energies at those charges are given the same changes. Any other charge takes the change of the nearest one that was repeated.", "As the Fermi level rises through the gap, the defect's charge goes from +1 to 0. (+1/0) is shallow: no deeper state of its electron was found, and a hydrogen-like model with a calculated band mass of 0.062 free-electron masses binds it by under 0.01 eV. No negative state was found to be stable in the gap.", "Counting from the valence-band top, the study from r²SCAN's energies, in HSE06's gap of 0.7 eV, has (+1/0) shallow, under 0.01 eV from the conduction-band bottom by a hydrogen-like model.", "At a charge of +1, it has 6 N at 2.27 to 2.68 Å and 3 In at 2.53 Å.", "In DD-RSH-CAM some of the charge is in a band at a charge of 0, so that state is left out.", "The defect's own relaxation in DD-RSH-CAM gained 0.01 eV at +1.", "These further numbers aren't settled. A state at a charge of 0 isn't counted, since some of the charge is in a band. If it is counted, then by DD-RSH-CAM's own states, at +1 and 0, (+1/0) lies 1.05 eV inside the conduction band. The energy of so spread an electron depends on the cell. At its one k-point, the perfect crystal's lowest empty level lies 1.47 eV above the conduction-band bottom, and the electron gains up to 0.24 eV by exchange with itself.", "A shallow level's depth isn't the hybrid's own, since the model takes the mass and permittivity that the study in r²SCAN used."]}, "run_times": ["HSE06 single point, with a search for lower states, in our DFT code (72 atoms): 21 s on one H200.", "HSE06 relaxation, with a search for lower states, in our DFT code (72 atoms): 12 s on one H200.", "HSE06 band edges of the host in our DFT code (4 atoms): 7 s on 16 vCPUs (AMD EPYC).", "HSE06 relaxation of the host's own cell in our DFT code (4 atoms): 11 s on 8 vCPUs (AMD EPYC).", "HSE06 relaxation, with a search for lower states, in our DFT code, 2 runs (73 atoms): 408 to 653 s each on 8 vCPUs (AMD EPYC).", "DD-RSH-CAM single point, with a search for lower states, in our DFT code (72 atoms): 27 s on one H200.", "DD-RSH-CAM relaxation, with a search for lower states, in our DFT code (72 atoms): 18 s on one H200.", "DD-RSH-CAM band edges of the host in our DFT code, 2 runs (4 atoms): 10 to 19 s each on 16 vCPUs (AMD EPYC, Intel Xeon).", "DD-RSH-CAM relaxation of the host's own cell in our DFT code (4 atoms): 12 s on 8 vCPUs (AMD EPYC).", "DD-RSH-CAM relaxation, with a search for lower states, in our DFT code, 2 runs (73 atoms): 618 to 694 s each on 8 vCPUs (AMD EPYC).", "HSE06 single point of a reference in our DFT code (1 atoms): 16 s on 8 vCPUs (AMD EPYC).", "r²SCAN single point, with a search for lower states, in our DFT code, 2 runs (72 to 73 atoms): 32 to 70 s each on 8 vCPUs (AMD EPYC, Intel Xeon).", "r²SCAN single point of a reference in our DFT code (1 atoms): 2 s on 8 vCPUs (AMD EPYC)."]}